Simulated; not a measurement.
{"formula": "La5CuTi2O7S5", "space_group": "Pnma", "property": "surface energy and band edges", "of": {"face": "(1 0 0)", "termination": "S, with O at 0.28 Å beneath it as cut"}, "method": {"name": "r²SCAN on a slab, with HSE06 for the band edges that are marked so", "program": "dft", "known_error": "In our tests on ten faces, ionisation energies were on average 0.4 eV off in HSE06 and 0.8 in r²SCAN, and up to 1.1 and 1.7 too low (MgO), and seven faces' affinities 0.3 and 0.4 eV off on average, and up to 0.9 and 1.2; the surface energy is untested."}, "notes": ["The band edges are the crystal's own, and leave out the face's states in the gap.", "The cut breaks 13.9 La–S (3.09 to 3.44 Å), 2.8 La–O (2.60 Å) and 2.8 Ti–O (1.91 Å) bonds per nm², besides 2.8 La–Cu (3.38 Å) contacts, for the two new faces together.", "The slab is bare and stoichiometric. A learned potential (PET-OMat) chose its cut and starting positions, from which r²SCAN relaxed it, with its middle held. A reconstruction may have been missed.", "The remaining notes are on the crystal's structure and ground state.", "r²SCAN puts Cu's and Ag's filled d levels too high, so such a compound's gap is typically 0.8 to 1.5 eV too narrow, and can close."], "caution": "Some of these results are doubtful; see the notes after them.", "values": {"surface_energy_J_per_m2": 0.86, "ionisation_energy_eV": 4.76, "electron_affinity_eV": 3.26, "ionisation_energy_hse06_eV": 5.27, "electron_affinity_hse06_eV": 2.83, "gap_at_face_eV": 0.87, "filled_surface_states_above_valence_top_eV": 0.48, "empty_surface_states_below_conduction_bottom_eV": 0.15, "tensile_surface_stress_averaged_over_directions_N_per_m": -0.1, "outer_atoms_move_out_from_slab_middle_A": {"S": -0.16}}, "structure": {"cell": {"a": 19.443, "b": 3.956, "c": 18.247}, "sites": [["La", "4c", 0.0124, 0.25, 0.1222], ["La", "4c", 0.1063, 0.25, 0.4999], ["La", "4c", 0.1953, 0.25, 0.2109], ["La", "4c", 0.318, 0.25, 0.4692], ["La", "4c", 0.4595, 0.25, 0.8029], ["Cu", "4c", 0.3578, 0.25, 0.1452], ["Ti", "4c", 0.1226, 0.25, 0.8267], ["Ti", "4c", 0.3032, 0.25, 0.8852], ["O", "4c", 0.0292, 0.25, 0.8067], ["O", "4c", 0.0737, 0.25, 0.2452], ["O", "4c", 0.2001, 0.25, 0.4021], ["O", "4c", 0.2051, 0.25, 0.8909], ["O", "4c", 0.325, 0.25, 0.7898], ["O", "4c", 0.3798, 0.25, 0.3422], ["O", "4c", 0.3938, 0.25, 0.9224], ["S", "4c", 0.0684, 0.25, 0.9671], ["S", "4c", 0.1722, 0.25, 0.7081], ["S", "4c", 0.2806, 0.25, 0.0457], ["S", "4c", 0.3699, 0.25, 0.6188], ["S", "4c", 0.4684, 0.25, 0.0944]], "relaxed_in": "r²SCAN", "starting_structure": "a measured one from the Crystallography Open Database", "slab": {"atoms": 160, "thickness_A": 38.9, "surface_cell": {"a": 3.96, "b": 18.25, "gamma": 90.0}}}, "ground_state": {"method": "r²SCAN", "program": "dft", "energy_above_hull_meV_per_atom": 0, "magnetic_order": "none"}, "notes_on_the_results": {"notes": ["The surface stress isn't converged with thickness: a thinner slab gives 0.3 N/m."]}, "run_times": {"this_property": ["The learned potential PET-OMat, first guess at the structure, which DFT may not use (80 atoms): 11 s on 4 vCPUs (AMD EPYC).", "The learned potential PET-OMat, screening and relaxations of candidate slabs, 4 runs: from 1.7 min (at most 128 atoms, 1 face) to 14 min (at most 200 atoms, 6 faces) on 16 vCPUs, summing to 22 min.", "r²SCAN relaxation in a fixed cell, 8 runs (cell with vacuum): from 42 s (80 atoms, 5 k-points, 5 steps) to 7.9 min (160 atoms, 12 k-points, 10 steps) on 16 vCPUs (Intel Xeon), summing to 25 min.", "r²SCAN single point, 16 runs: from 32 s (80 atoms, 12 k-points) to 8.5 min (160 atoms, 16 k-points, cell with vacuum) on 16 vCPUs (Intel Xeon), summing to 37 min.", "r²SCAN single point with band energies, 6 runs: from 23 s (80 atoms, 6 k-points, bands at 1 k-point) to 8.1 min (160 atoms, 6 k-points, bands at 15 k-points, cell with vacuum) on 16 vCPUs, summing to 26 min.", "HSE06 single point with band energies (80 atoms, 5 k-points, bands at 1 k-point): 61 s on 32 vCPUs (AMD EPYC).", "HSE06 single point, 4 runs (80 atoms, cell with vacuum): from 3.4 min (4 k-points) to 11 min (5 k-points) on 16 vCPUs, summing to 32 min.", "Together these used 39 vCPU-hours.", "These runs were for 4 cuts of its faces together."]}}